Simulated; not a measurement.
{"formula": "Ga2TeS2", "space_group": "Cc", "property": "point defect", "of": {"defect": "interstitial S"}, "method": {"name": "r²SCAN+rVV10 supercell at one k-point, searched from several starting structures in PBEsol, corrected for its size, and set against HSE06's band edges", "program": "VASP 6.6.1, with our DFT code for the band edges and the permittivity, and pydefect 0.10.1 for the correction"}, "notes": ["Charges from +2 to −2 were calculated, in a supercell of 50 atoms whose images lie 10.5 Å apart. There, at one mean-value k-point, away from Γ, VASP relaxed 16 defect structures with PBEsol, and then, with r²SCAN+rVV10, the best at each charge that the defect held. A relaxation stops, often at its first step in the second functional, once it is predicted to gain under 4 meV more in the first or 8 meV in the second, and that gain is counted. One that runs out of steps may have up to 50 meV left. The size correction (after Kumagai and Oba) uses a static permittivity of 9.4 to 14.1 by axis.", "Each charge's spin was chosen at a k-point that splits degenerate levels, and in PBEsol unless another came close there, so a higher one may be the true one. Only its likeliest places were calculated, so a lower one may have been missed. Only the nearest neighbours are listed, so longer bonds may be left out.", "The remaining notes are on the crystal's structure and ground state.", "The gap in r²SCAN+rVV10 is typically 20 to 30% too narrow, by our tests.", "With spin–orbit coupling a gap in r²SCAN+rVV10 is usually too narrow, so it needn't be nearer the real one than the gap without."], "caution": "Some of these results are doubtful; see the notes after them.", "values": {"stable_charges": null, "transition_levels": null, "formation_energy_with_fermi_level_at_valence_band_top_eV": null, "formation_energy_with_fermi_level_in_mid_gap_eV": null}, "structure": {"cell": {"a": 11.956, "b": 6.483, "c": 7.385, "beta": 119.77}, "sites": [["Ga", "4a", 0, 0.0707, 0], ["Ga", "4a", 0.1481, 0.4065, 0.4809], ["Te", "4a", 0.3529, 0.3598, 0.0979], ["S", "4a", 0.0313, 0.4126, 0.1149], ["S", "4a", 0.1877, 0.0886, 0.6061]], "relaxed_in": "r²SCAN+rVV10", "starting_structure": "a calculated one from the Open Quantum Materials Database"}, "ground_state": {"method": "r²SCAN+rVV10", "program": "our DFT code", "energy_above_hull_meV_per_atom": 58, "magnetic_order": "none"}, "notes_on_the_results": {"notes": ["The band edges are HSE06's, by our DFT code, 2.5 eV apart. Aligned by the mean electrostatic potential, HSE06's valence-band top lies 0.32 eV below r²SCAN+rVV10's, and its conduction-band bottom 0.24 eV above r²SCAN+rVV10's, whose gap is 1.97 eV with the supercell's settings. These values leave out spin–orbit coupling, which narrows the ground state's gap by 0.11 eV. Unless it is said below, a deep level stays put while those edges move, so its depth changes by that edge's shift.", "The defect's levels aren't settled, since at a charge of +2 the whole cell rearranged. Started from the same rearrangement, the perfect supercell gains nothing that matters in PBEsol, so the rearrangement is the defect's own, and reaches too far for this cell.", "The study goes on without counting those runs of the defect, so none of the numbers below is settled. As the Fermi level rises through the gap, the defect's charge goes from +2 to +1, then 0, then −2. (+2/+1) lies 0.23 eV above the valence-band top and 2.30 eV below the conduction-band bottom. (+1/0) lies 0.55 eV above the valence-band top and 1.98 eV below the conduction-band bottom. (0/−2) lies 1.98 eV above the valence-band top and 0.55 eV below the conduction-band bottom. It takes more than one electron at once (negative U), and there the charge −1 lies 0.42 eV higher.", "At a charge of −2, it has 4 Ga at 2.30 to 2.80 Å and 1 S at 2.79 Å, and one Te atom has moved 0.7 Å away from it. At a charge of 0, it has 1 S at 2.07 Å and 1 Ga at 2.24 Å, and one S atom has moved 0.8 Å away from it. At a charge of +1, with one unpaired electron and 50% of the atoms' spin on one S, it has 1 S at 2.03 Å. At a charge of +2, it has 2 S at 2.05 to 2.14 Å.", "Formation energy, not settled: 2.13 eV with the Fermi level in mid-gap (1.35 eV at the valence-band top and 1.04 eV at the conduction-band bottom), under the conditions of growth that favour the defect most, with a chemical potential, counted from the element at 0 K, of −0.77 eV for S, in equilibrium with solid Ga₂S₃ from the Materials Project, solid Ga₂Te₃ from the Materials Project and solid Ga₂Te₅ from the Materials Project. Under the conditions that favour it least, it costs 0.14 eV more. These energies put the crystal 40 meV per atom above its competing phases of other formulas, so it is taken as level with them, which narrows the chemical potentials' range or fixes them.", "At a charge of −2 the defect can capture a hole from the valence-band top, which frees 1.57 eV. Its luminescence isn't settled, since its levels aren't, so these numbers are only for information. The atoms then move, by 4.0 amu^½ Å in mass-weighted distance, and give 0.53 eV to phonons, so the emission peaks at 1.04 eV. Of that relaxation, 0.09 eV is the correction for the cell's size, mostly for the ions' polarisation beyond it. The motion and its forces are only those within the cell. By the forces that set off that motion, the phonons' mean energy is 23 meV, and so the Huang–Rhys factor is 23. That makes the band 0.26 eV wide at half its height in the cold, and 0.40 eV at 300 K. The two states' parabolas cross 0.51 eV up, which is the classical barrier to capture without light. Any error in HSE06's gap passes into these energies. This capture is at the level (−1/−2), 1.57 eV above the valence-band top and 0.96 eV below the conduction-band bottom. That isn't among the levels above, since the state at a charge of −1 misses being stable by 0.42 eV where it comes nearest. In that state, with one unpaired electron and 70% of the atoms' spin on one Te and one S, it has 4 Ga at 2.27 to 2.71 Å.", "At a charge of +2 at least one starting structure didn't settle, or rearranged the whole cell, and is left out. That near the valence-band top, and at so high a charge, (+2/+1) may not lie in the gap at all, given the error of the correction for the cell's size.", "These further numbers aren't settled. Another state at a charge of +2 isn't counted, since the whole cell rearranged. If it is counted, then by r²SCAN+rVV10's own states, at +2, +1, 0, −1 and −2, (+2/0) lies 0.66 eV above the valence-band top.", "The remaining notes are on the crystal's structure and ground state.", "The crystal lies 58 meV per atom above another structure of this formula, one from the Materials Project in space group I4_1md."], "on_the_method": {"known_error": "This sort of defect wasn't checked systematically, but donors' levels deeper than 0.1 eV were 0.4 eV from measured ones on average, and anion vacancies' 0.6 eV; formation energies were 0.5 eV off for Schottky and Frenkel pairs, nearly all in halides, and a like calculation of neutral oxygen vacancies was 0.8 eV off."}}, "run_times": {"this_property": ["Our DFT code, r²SCAN single point, 2 runs (10 atoms): 8 s (36 k-points) and 23 s (180 k-points) on 4 vCPUs (AMD EPYC).", "Our DFT code, r²SCAN single point with band energies (10 atoms, 36 k-points, bands at 90 k-points): 10 s on 16 vCPUs (AMD EPYC).", "Our DFT code, r²SCAN single point with band energies, 3 runs (10 atoms): from 8 s (36 k-points, bands at 5 k-points) to 23 s (100 k-points, bands at 4 k-points) on 4 vCPUs, summing to 42 s.", "Our DFT code, HSE06 single point with band energies (10 atoms, 36 k-points, bands at 1 k-point): 84 s on 16 vCPUs (Intel Xeon).", "Our DFT code, r²SCAN DFPT Γ-point phonons, permittivity and Born charges with their ground state (10 atoms, 60 k-points, further k-points of its own for the field's response): 44 s on 16 vCPUs (AMD EPYC).", "pydefect, finite-size charge corrections, 26 runs: 2 to 5 s each on 4 vCPUs, summing to 67 s.", "Its runs, timed or not, include those on the perfect crystal, and any on an element, but not those behind its hull of competing phases."]}}